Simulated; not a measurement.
{"formula": "CsLi3Sn4Br12", "space_group": "Im-3", "property": "Mössbauer parameters", "of": {"nucleus": "119Sn"}, "method": {"name": "r²SCAN+rVV10", "program": "dft", "known_error": "In our tests its isomer shifts missed 27 measured ones by 0.12 mm/s on average, and its splittings were typically a quarter off, and too large for tin(II)."}, "notes": ["The parameters are for atoms at rest. Velocities are for the γ ray of 23.87 keV. The splitting has the sign of eQVzz, for the excited level's tabulated quadrupole moment Q of −132 mb (Stone, IAEA, INDC(NDS)-0833, 2021).", "The isomer shift is against CaSnO₃ or SnO₂, from the density at the nucleus by a straight line that is fitted to the measured shifts of 27 sites. How well it ranks similar crystals hasn't been tested.", "Spin–orbit coupling is left out, which can move the gradients at and beside Sn. In our tests it moved some heavy elements' by next to nothing, and Bi's in Bi₂Se₃ by over half.", "The remaining notes are on the crystal's structure and ground state.", "The gap of a halide in r²SCAN+rVV10 is typically 25 to 35% too narrow, by our tests.", "With spin–orbit coupling a gap in r²SCAN+rVV10 is usually too narrow, so it needn't be nearer the real one than the gap without."], "values": {"sites": {"Sn": {"isomer_shift_mm_per_s": 4.21, "quadrupole_splitting_mm_per_s": -0.05, "Vzz_1e21_V_per_m2": 0.61, "asymmetry": 0, "Vzz_axis": "along ⟨111⟩"}}}, "structure": {"cell": {"a": 10.847}, "sites": [["Cs", "2a", 0, 0, 0], ["Li", "6b", 0, 0.5, 0.5], ["Sn", "8c", 0.25, 0.25, 0.25], ["Br", "24g", 0, 0.1698, 0.3201]], "relaxed_in": "r²SCAN+rVV10", "starting_structure": "a calculated one from the Alexandria database"}, "ground_state": {"method": "r²SCAN+rVV10", "program": "dft", "energy_above_hull_meV_per_atom": 75, "magnetic_order": "none"}, "notes_on_the_results": {"notes": ["By Löwdin's projections, Sn's valence shell holds 1.94 s and 1.46 p electrons, of which the p orbital along the axis of Vzz holds 0.48 electrons, and the two across it 0.49 each on average. These counts move charge from anions to cations, so they compare only between sites with like neighbours, and to about 0.03 electron. In our tests an imbalance of under 0.2 electron followed the gradient poorly. In a few test crystals an s electron was worth about +3.6 mm/s of shift, and a p electron −0.4."]}, "run_times": {"this_property": ["r²SCAN+rVV10 single point with electric field gradients (20 atoms, 4×4×4 k-mesh): 23 s on 4 vCPUs (Intel Xeon).", "r²SCAN+rVV10 single point (20 atoms, 4×4×4 k-mesh): 54 s on 4 vCPUs (Intel Xeon).", "Together these used 5.1 vCPU-minutes."]}}